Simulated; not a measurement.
{"formula": "Ti3Te4", "space_group": "C2/m", "property": "dilute substitutional solute", "of": {"solute": "Pt"}, "method": {"name": "r²SCAN+rVV10 supercell, relaxed in a fixed cell and corrected for its strain", "program": "dft", "known_error": "In pure non-magnetic metals, plain r²SCAN missed 22 measured heats of solution by 0.13 eV on average and up to 0.5, 32 changes of volume by 0.6 Å³ and up to 3.8, with transition metals' the worst, and 18 bindings with a vacancy by 0.07 eV and up to 0.2, and all three heats at saturation were 0.3 to 0.7 eV too high; no compound was checked; no magnet was checked in this functional."}, "notes": ["One atom of Pt took the place of one of Te or Ti in a ferrimagnetic supercell of 56 atoms that repeats every 10.4 Å, and the atoms were relaxed in the fixed cell. Each of four unlike sites was calculated.", "An element's sites are numbered in the order in which the structure lists them.", "The values leave out spin–orbit coupling.", "The remaining notes are on the crystal's structure and ground state.", "r²SCAN+rVV10 can give a metal moments that are too large, or that the real one lacks, and can choose the wrong order."], "values": {"replaces": "Te", "site": ["Te", "4i", 0.3635, 0, 0.0312], "heat_of_solution_from_its_element_eV": 0.28, "chemical_potential_of_the_replaced_atom_for_that_heat_from_its_element_eV": -1.14, "heat_of_solution_at_saturation_eV": 1.65, "change_of_volume_Å3_per_solute_atom": -11.2}, "structure": {"cell": {"a": 14.501, "b": 3.855, "c": 6.981, "beta": 117.95}, "sites": [["Ti", "2a", 0, 0, 0], ["Ti", "4i", 0.2505, 0, 0.298], ["Te", "4i", 0.1091, 0, 0.4516], ["Te", "4i", 0.3635, 0, 0.0312]], "relaxed_in": "r²SCAN+rVV10", "starting_structure": "a calculated one from the Materials Project"}, "ground_state": {"method": "r²SCAN+rVV10", "program": "dft", "energy_above_hull_meV_per_atom": 0, "magnetic_order": "ferrimagnetic"}, "notes_on_the_results": {"notes": ["Its heat of solution on Te2 is 0.28 eV, counted from fcc Pt (space group Fm-3m). That is for the growth of the host that favours the solute most, with a chemical potential, counted from the element at 0 K, of −1.14 eV for Te, in equilibrium with solid Ti₅Te₄ from the Materials Project. The heat would be 0.62 eV on Te1, 0.69 eV on Ti1 and 0.71 eV on Ti2, in the growth that favours each. So those differences needn't be site preferences. The Pt prefers the site of Te2 to that of Ti1 by 0.88 eV where the host is grown poorest in Te, and the site of Te2 to that of Ti1 by 0.06 eV where it is poorest in Ti. At saturation the heat on Te2 is 1.65 eV, with chemical potentials, counted from the elements at 0 K, of −1.08 eV for Pt and −0.86 eV for Te, in equilibrium with solid Ti₃Pt₅ from the Materials Project and solid TiPt from the Materials Project. The higher the heat at saturation, the less dissolves.", "With the Pt on Te2, relaxing moves the nearest atoms: 5 Ti by 0.09 to 0.36 Å inwards. The Pt ends 0.32 Å off the site, and as nearest neighbours has 5 Ti at 2.62 to 2.75 Å. By the cell's stress and the host's bulk modulus, each atom of Pt would shrink the crystal by 11.2 Å³, or 46% of a mean atom's volume. For the fixed cell's strain, 0.01 eV has been taken off its energy there. The Pt has next to no moment. It changes the crystal's net moment by +0.24 μB.", "On Te1 the Pt would change the volume by −12.6 Å³, has a moment of 0.12 μB along the host's, and has 4 Ti at 2.60 to 2.70 Å. On Ti1 it would change the volume by −4.6 Å³, has next to no moment, and has 6 Te at 2.78 to 2.81 Å and 2 Ti at 3.22 Å. On Ti2 it would change the volume by −0.9 Å³, ends 0.68 Å off the site, has next to no moment, and has 3 Te at 2.56 to 2.67 Å and 2 Ti at 2.83 Å.", "No site between the atoms was calculated. Each cell was relaxed again after the Pt had been pushed 0.3 Å off its place, so that no symmetry could hold it. That gained no more than 0.02 eV. A lower form may still have been missed. Zero-point motion and the entropy of vibrations are left out."]}, "run_times": {"this_property": ["Choice of a supercell: 4 s on 16 vCPUs (AMD EPYC).", "r²SCAN+rVV10 single point (7 atoms, 864 k-points, spin-polarised): 2.9 min on 16 vCPUs (AMD EPYC).", "r²SCAN+rVV10 single point, 18 runs (spin-polarised): from 75 s (56 atoms, 18 k-points) to 11 min (56 atoms, 108 k-points) on 16 vCPUs (AMD EPYC), summing to 83 min.", "r²SCAN+rVV10 relaxation in a fixed cell, 13 runs (56 atoms, 18 k-points, spin-polarised): from 83 s (4 steps) to 8.3 min (9 steps) on 16 vCPUs (AMD EPYC), summing to 65 min.", "Together these used 40 vCPU-hours.", "Its runs, timed or not, include those on the perfect crystal, but not any shared ones behind its elements' energies and its competing phases."]}}